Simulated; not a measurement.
{"material": "amorphous SiO₂/largely crystalline HfO₂ with an oxide layer of 75% Sn and 25% Ag", "family": "dipole layers between amorphous silica and largely crystalline hafnia", "design": {"dopant": "Sn", "codopant": "Ag", "share": 25}, "added_cations_1e14_per_cm2": {"Ag": 1.81, "Sn": 5.44}, "method": "Learned potentials made this structure. NEP89 quenched the two films, and PET-MAD relaxed them, and then, with every mass set to 25 u, melted the middle of the stack at 5000 K, held it at 3200 K for 4.5 ps, cooled it to 1400 K in 9 ps and then to 100 K, and relaxed it. r²SCAN at 500 eV (PAW, Γ point, dipole correction) then relaxed it for up to 12 steps, towards 0.12 eV/Å. Atoms tagged 0 stayed where the potentials put them, and those tagged 2 moved as one body. The undoped stacks' and crystalline oxides' values were calculated beforehand in the DFT code, with the same PAW files. A threshold shift is the vacuum step of a blank, which is the same stack with a layer of HfO₂, less this stack's.", "check_against_measurements": "This method missed its check: for six elements, differences between mean shifts were 0.32 V off, where 0.25 was allowed and predicting no change gives 0.44. That supports a large change's direction, and not its size. The other quantities are unchecked. No measured shift was compared for Ag. No measured shift was compared for Sn.", "limits": "There is no silicon channel, gate metal or fixed charge, and the layer was put at the interface by hand. The potentials have no explicit long-range electrostatics. PET-MAD's energies favour large dipoles more than r²SCAN's do, so it probably exaggerates differences between layers. The slab's free faces can set its gap. The melt's height is fixed by an assumed volume for each oxide, which the added thickness mostly repeats.", "note": "This is one small glass. Its step scatters from glass to glass by 0.6 to 1.2 V, depending on the layer, so only the mean of many is a prediction. A state's shares are as the DFT code divides it among the atoms, and another division would give other shares.", "zero_of_the_shifts": "The blank only adds HfO₂ to HfO₂, which should shift nothing, yet its vacuum step lies 0.26 ± 0.05 V from that of the stack with no layer, for an unknown cause. So the zero of these shifts is unsure by about that much, and those from the blank were mostly more negative than the measured ones. This layer's mean shift is negative from the blank and positive from the stack with no layer, so the calculation doesn't show which way it moves a threshold.", "threshold_shift_of_all_cells_V": {"mean": -0.268, "standard_error": 0.071, "cells": 116, "mean_from_the_stack_with_no_layer": 0.018}, "r2SCAN": {"vacuum_step_hafnia_less_silica_eV": -1.325, "slab_gap_eV": 2.81, "highest_filled_state_shares": {"Si": 0.01, "O": 0.41, "Hf": 0.02, "Sn": 0.01, "Ag": 0.56}, "lowest_empty_state_shares": {"Si": 0.03, "O": 0.58, "Hf": 0.05, "Sn": 0.26, "Ag": 0.08}, "threshold_shift_V": -0.203, "largest_force_left_eV_per_angstrom": 0.087, "dopants": {"Ag": {"effective_coordination_number": 3.23, "oxygen_bond_angstrom": 2.323, "share_of_its_oxygens_on_Si": 0.43, "share_of_its_oxygens_on_Hf": 0.86}, "Sn": {"effective_coordination_number": 5.09, "oxygen_bond_angstrom": 2.025, "share_of_its_oxygens_on_Si": 0.36, "share_of_its_oxygens_on_Hf": 0.64}}, "Si_O_Si_bridges": 41, "oxygens_on_one_Si": 14, "O_O_bonds": 0}, "structure_from_the_learned_potentials": {"cell_angstrom": [10.5, 10.5, 29.0], "elements": "Si O O O O O O O O O Si O Si O O Si Si Si O O O O Si O O O O O Si O O Si O O O Si Si O O O O O O O O Si O Si O O Si Si Si O Si Si Si Si O O Si O O Si O O O Si O O Si O O O Hf Hf Hf O O Hf Hf O O O O Hf O O O Hf O O Hf O O O Hf O O Hf Hf Hf O Hf O O O O Hf O Hf O O O Hf Hf O O O O Hf O Hf O Hf O O O O Hf O O O O O O O Hf O O O O Hf Hf O O O O Sn Sn Ag Sn O Sn O O O O Ag Sn O O O O Sn", "tags": "101111111000101100001001001001001111110001001000101111111000110011000111211211111111222211121212121221211221222221112122212122121222112111211222111111111111111111111", "positions_angstrom": [[6.739, 4.204, 11.081], [1.604, 3.578, 8.515], [9.143, 1.528, 9.528], [0.011, 3.415, 10.726], [7.235, 5.555, 11.865], [8.141, 9.712, 9.749], [6.915, 0.267, 11.934], [5.546, 4.568, 10.099], [5.659, 9.203, 10.298], [5.848, 6.997, 8.878], [1.526, 3.075, 6.982], [8.261, 9.441, 5.251], [7.151, 1.726, 12.58], [1.726, 1.472, 6.917], [9.662, 6.549, 11.987], [0.13, 9.702, 15.157], [8.939, 3.014, 5.897], [4.393, 4.19, 6.924], [9.164, 0.213, 7.374], [5.529, 4.785, 5.866], [4.113, 0.844, 10.287], [5.599, 0.946, 6.08], [9.341, 0.075, 5.757], [2.285, 7.266, 12.527], [7.541, 5.536, 7.436], [2.897, 3.779, 6.319], [2.419, 0.573, 12.263], [0.413, 10.182, 5.495], [8.28, 0.438, 8.695], [8.964, 8.382, 17.846], [4.138, 5.215, 8.157], [7.196, 8.347, 5.883], [1.696, 5.362, 10.362], [7.565, 8.175, 11.769], [1.507, 0.516, 9.838], [9.114, 2.654, 10.665], [1.593, 9.46, 9.35], [4.636, 6.435, 13.607], [1.435, 9.415, 7.735], [3.192, 10.084, 5.846], [8.231, 4.339, 5.194], [8.692, 2.11, 12.161], [5.116, 2.912, 7.62], [6.744, 0.899, 8.41], [8.336, 6.719, 9.684], [7.1, 5.345, 5.876], [7.702, 2.66, 6.921], [7.386, 6.855, 8.379], [3.071, 8.938, 9.834], [7.171, 6.848, 5.196], [1.444, 3.799, 10.095], [4.838, 5.878, 9.502], [2.629, 1.215, 10.837], [7.997, 3.723, 10.191], [4.388, 9.889, 9.647], [8.195, 6.752, 11.316], [7.084, 9.495, 10.965], [1.708, 10.411, 6.478], [7.702, 8.119, 7.413], [9.097, 1.572, 5.106], [5.252, 1.973, 14.907], [4.346, 8.795, 12.738], [4.488, 10.1, 8.076], [6.295, 1.896, 7.218], [0.546, 8.431, 10.029], [9.091, 10.121, 15.381], [5.653, 8.899, 5.901], [4.717, 10.113, 6.466], [10.487, 3.394, 6.408], [2.509, 2.825, 10.824], [3.92, 7.231, 12.356], [4.213, 6.61, 10.85], [4.746, 5.942, 23.894], [1.205, 5.876, 20.192], [1.463, 7.39, 16.048], [6.185, 9.445, 22.368], [10.493, 5.679, 18.322], [4.51, 3.373, 14.429], [3.977, 7.704, 18.188], [7.902, 0.645, 19.776], [2.613, 7.661, 19.751], [1.256, 9.422, 20.165], [6.471, 2.309, 20.032], [6.492, 6.009, 20.237], [2.304, 5.944, 23.843], [0.934, 2.444, 22.362], [9.997, 9.444, 23.894], [5.07, 0.695, 22.076], [3.73, 9.415, 19.995], [5.231, 2.574, 18.38], [9.066, 9.455, 20.109], [10.319, 7.694, 22.08], [7.67, 9.241, 16.516], [5.071, 7.693, 22.081], [2.438, 5.732, 15.64], [10.32, 4.195, 22.078], [0.03, 9.575, 18.542], [2.304, 2.444, 23.836], [7.14, 7.964, 15.029], [8.85, 4.192, 23.471], [6.188, 2.444, 22.372], [7.872, 4.202, 19.748], [9.997, 5.943, 23.894], [5.293, 6.04, 18.5], [5.529, 9.309, 16.392], [5.07, 4.192, 22.08], [2.346, 0.691, 21.88], [8.966, 2.438, 20.159], [0.935, 5.945, 22.368], [2.304, 9.447, 23.841], [3.598, 4.191, 23.468], [7.555, 2.446, 23.85], [7.598, 4.189, 21.887], [4.258, 0.712, 18.325], [2.58, 4.229, 19.765], [7.882, 7.804, 19.76], [7.598, 0.699, 21.887], [3.774, 5.879, 19.893], [7.597, 7.693, 21.886], [4.745, 9.443, 23.892], [3.598, 0.692, 23.466], [1.264, 4.037, 18.234], [6.184, 5.942, 22.37], [5.312, 6.117, 16.324], [3.599, 7.692, 23.47], [7.555, 9.447, 23.841], [6.948, 0.065, 18.034], [2.348, 4.195, 21.882], [6.547, 7.701, 18.24], [8.849, 7.693, 23.47], [9.998, 2.442, 23.891], [10.319, 0.693, 22.076], [6.448, 9.442, 20.241], [1.246, 7.504, 18.213], [4.746, 2.441, 23.894], [1.272, 2.477, 20.314], [9.408, 0.771, 18.267], [2.768, 0.737, 19.824], [7.555, 5.945, 23.843], [6.659, 1.66, 14.122], [8.964, 6.062, 19.618], [2.347, 7.693, 21.886], [0.935, 9.444, 22.366], [8.85, 0.693, 23.471], [0.8, 9.391, 16.644], [5.588, 2.241, 16.454], [9.255, 3.982, 18.191], [3.986, 4.23, 17.794], [4.045, 4.707, 15.75], [10.472, 2.429, 18.751], [2.634, 0.932, 16.43], [2.988, 9.963, 13.741], [3.766, 2.59, 19.871], [0.917, 6.919, 11.204], [10.357, 6.206, 16.441], [6.261, 2.96, 11.99], [1.411, 0.9, 18.322], [0.348, 8.204, 14.522], [8.933, 6.738, 14.66], [5.139, 7.769, 15.102], [1.221, 0.194, 14.495], [4.172, 0.78, 14.686], [6.467, 4.293, 18.334], [3.16, 8.482, 15.173], [5.196, 9.401, 18.464]]}, "structure_after_r2SCAN": {"cell_angstrom": [10.5, 10.5, 29.0], "elements": "Si O O O O O O O O O Si O Si O O Si Si Si O O O O Si O O O O O Si O O Si O O O Si Si O O O O O O O O Si O Si O O Si Si Si O Si Si Si Si O O Si O O Si O O O Si O O Si O O O Hf Hf Hf O O Hf Hf O O O O Hf O O O Hf O O Hf O O O Hf O O Hf Hf Hf O Hf O O O O Hf O Hf O O O Hf Hf O O O O Hf O Hf O Hf O O O O Hf O O O O O O O Hf O O O O Hf Hf O O O O Sn Sn Ag Sn O Sn O O O O Ag Sn O O O O Sn", "tags": "101111111000101100001001001001001111110001001000101111111000110011000111211211111111222211121212121221211221222221112122212122121222112111211222111111111111111111111", "positions_angstrom": [[6.794, 4.221, 11.105], [1.604, 3.578, 8.515], [9.12, 1.524, 9.546], [0.103, 3.268, 10.793], [7.221, 5.597, 11.881], [8.165, 9.676, 9.699], [6.895, 0.297, 11.784], [5.652, 4.557, 10.05], [5.686, 9.13, 10.265], [5.848, 6.997, 8.878], [1.526, 3.075, 6.982], [8.261, 9.441, 5.251], [7.144, 1.687, 12.547], [1.726, 1.472, 6.917], [9.674, 6.485, 11.948], [0.072, 9.233, 14.99], [8.939, 3.014, 5.897], [4.393, 4.19, 6.924], [9.164, 0.213, 7.374], [5.529, 4.785, 5.866], [4.186, 0.807, 10.289], [5.599, 0.946, 6.08], [9.341, 0.075, 5.757], [2.313, 7.381, 12.438], [7.541, 5.536, 7.436], [2.897, 3.779, 6.319], [2.623, 0.605, 12.343], [0.413, 10.182, 5.495], [8.28, 0.438, 8.695], [9.072, 7.923, 17.786], [4.138, 5.215, 8.157], [7.196, 8.347, 5.883], [1.664, 5.315, 10.398], [7.63, 8.204, 11.769], [1.574, 0.49, 9.909], [9.159, 2.61, 10.722], [1.625, 9.454, 9.354], [4.586, 6.202, 13.465], [1.435, 9.415, 7.735], [3.192, 10.084, 5.846], [8.231, 4.339, 5.194], [8.706, 2.054, 12.203], [5.116, 2.912, 7.62], [6.744, 0.899, 8.41], [8.331, 6.718, 9.682], [7.1, 5.345, 5.876], [7.702, 2.66, 6.921], [7.386, 6.855, 8.379], [3.1, 8.911, 9.823], [7.171, 6.848, 5.196], [1.483, 3.743, 10.111], [4.875, 5.838, 9.472], [2.725, 1.198, 10.881], [8.105, 3.758, 10.29], [4.423, 9.854, 9.641], [8.208, 6.762, 11.315], [7.108, 9.473, 10.913], [1.708, 10.411, 6.478], [7.702, 8.119, 7.413], [9.097, 1.572, 5.106], [5.212, 1.613, 14.869], [4.459, 8.632, 12.712], [4.488, 10.1, 8.076], [6.295, 1.896, 7.218], [0.565, 8.426, 10.022], [9.04, 9.635, 15.258], [5.653, 8.899, 5.901], [4.717, 10.113, 6.466], [10.487, 3.394, 6.408], [2.604, 2.81, 10.805], [3.948, 7.12, 12.28], [4.167, 6.522, 10.777], [4.889, 5.512, 23.806], [1.335, 5.466, 20.087], [1.476, 7.004, 15.937], [6.328, 9.015, 22.28], [10.596, 5.262, 18.246], [4.376, 2.962, 14.415], [4.096, 7.294, 18.136], [8.033, 0.218, 19.684], [2.723, 7.245, 19.665], [1.378, 8.992, 20.069], [6.606, 1.878, 19.949], [6.616, 5.6, 20.144], [2.447, 5.514, 23.755], [1.077, 2.014, 22.274], [10.14, 9.014, 23.806], [5.213, 0.265, 21.988], [3.851, 8.992, 19.934], [5.331, 2.164, 18.34], [9.194, 9.031, 20.016], [10.462, 7.264, 21.992], [7.704, 8.719, 16.449], [5.214, 7.263, 21.993], [2.452, 5.344, 15.544], [10.463, 3.765, 21.99], [0.133, 9.135, 18.444], [2.447, 2.014, 23.748], [7.122, 7.466, 14.975], [8.993, 3.762, 23.383], [6.33, 2.014, 22.284], [7.992, 3.772, 19.66], [10.14, 5.513, 23.806], [5.4, 5.624, 18.426], [5.578, 8.89, 16.338], [5.213, 3.763, 21.992], [2.489, 0.262, 21.792], [9.099, 2.011, 20.074], [1.078, 5.515, 22.28], [2.447, 9.018, 23.753], [3.741, 3.762, 23.38], [7.698, 2.017, 23.762], [7.741, 3.759, 21.799], [4.402, 0.3, 18.306], [2.696, 3.811, 19.681], [8.003, 7.373, 19.665], [7.741, 0.269, 21.799], [3.896, 5.461, 19.824], [7.74, 7.264, 21.798], [4.888, 9.013, 23.804], [3.741, 0.262, 23.378], [1.371, 3.612, 18.144], [6.327, 5.513, 22.282], [5.284, 5.697, 16.234], [3.742, 7.262, 23.382], [7.698, 9.017, 23.753], [7.071, -0.396, 17.953], [2.491, 3.765, 21.794], [6.671, 7.259, 18.124], [8.992, 7.263, 23.382], [10.141, 2.012, 23.803], [10.462, 0.263, 21.988], [6.576, 9.0, 20.152], [1.349, 7.125, 18.1], [4.888, 2.011, 23.806], [1.39, 2.04, 20.215], [9.528, 0.352, 18.176], [2.884, 0.308, 19.751], [7.698, 5.515, 23.755], [6.616, 1.453, 14.053], [9.08, 5.625, 19.546], [2.49, 7.263, 21.798], [1.078, 9.014, 22.278], [8.994, 0.263, 23.383], [0.786, 9.022, 16.478], [5.601, 1.877, 16.401], [9.369, 3.558, 18.118], [4.049, 3.818, 17.778], [4.001, 4.273, 15.769], [10.593, 2.003, 18.652], [2.726, 0.385, 16.383], [2.96, 9.664, 13.622], [3.879, 2.173, 19.822], [0.909, 6.904, 11.182], [10.411, 5.771, 16.38], [6.311, 2.992, 12.032], [1.529, 0.446, 18.234], [0.287, 7.703, 14.438], [8.892, 6.179, 14.661], [5.108, 7.387, 15.044], [1.094, -0.311, 14.193], [4.198, 0.356, 14.702], [6.567, 3.874, 18.261], [3.149, 8.145, 15.101], [5.308, 8.984, 18.404]]}, "run_times": ["melt and quench of 2 cells with the learned potential PET-MAD, 64 runs (165 atoms): 2,189 to 5,012 s each on 4 vCPUs (AMD EPYC, Intel Xeon).", "r²SCAN relaxation, 127 runs (165 atoms): 136 to 1,533 s each on 16 vCPUs (AMD EPYC, Intel Xeon).", "HSE06 single point, 4 runs (165 atoms): 758 to 1,166 s each on 16 vCPUs (Intel Xeon)."]}